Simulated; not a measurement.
{"formula": "Au2CuAl", "space_group": "C2/m", "property": "electric field gradients and quadrupole couplings", "method": {"name": "r²SCAN", "program": "dft", "known_error": "These runs use's own PAW data, which differ from the ground state's."}, "notes": ["The gradients are for atoms at rest. Vzz is the tensor's principal value of largest size. A coupling is the size of eQVzz/h, for the isotope's tabulated quadrupole moment Q (Stone, IAEA, INDC(NDS)-0833, 2021).", "Spin–orbit coupling is left out, which can move the gradients at and beside Au. In our tests it moved some heavy elements' by next to nothing, and Bi's in Bi₂Se₃ by over half."], "caution": "Some of these results are doubtful; see the notes after them.", "structure": {"cell": {"a": 9.139, "b": 5.869, "c": 4.542, "beta": 96.8}, "sites": [["Au", "8j", 0.1096, 0.2498, 0.2799], ["Cu", "4i", 0.3569, 0, 0.2118], ["Al", "4i", 0.1436, 0, 0.782]], "relaxed_in": "r²SCAN", "starting_structure": "a calculated one from the Alexandria database"}, "values": {"sites": {"Au": {"Vzz_1e21_V_per_m2": -5.27, "asymmetry": 0.89, "Vzz_axis": "at 67° to its shortest bond (to Al)", "isotope": "197Au", "quadrupole_coupling_size_MHz": 69.7, "highest_NQR_line_MHz": 39.2}, "Cu": {"Vzz_1e21_V_per_m2": -1.03, "asymmetry": 0.25, "isotope": "63Cu", "quadrupole_coupling_size_MHz": 5.5, "highest_NQR_line_MHz": 2.78}, "Al": {"Vzz_1e21_V_per_m2": -0.52, "asymmetry": 0.49, "isotope": "27Al", "quadrupole_coupling_size_MHz": 1.85, "highest_NQR_line_MHz": 0.533}}}, "ground_state": {"method": "r²SCAN", "program": "dft", "energy_above_hull_meV_per_atom": 9, "magnetic_order": "none"}, "notes_on_the_results": {"notes": ["By Löwdin's projections in the DFT code, Au's d orbitals hold 9.66 electrons, and dxy + dx²−y² − (dxz + dyz)/2 − dz² is −0.04, with z along the axis of Vzz. These counts move charge from anions to cations, so they compare only between sites with like neighbours, and to about 0.03 electron. A positive imbalance makes Vzz more positive, but uneven p orbitals, which aren't counted, often outweigh it.", "The gradient at Au is less sure than the known error says. Those of linear gold(I) were 11 to 38% too small, and those of square-planar gold(III) up to 1.9 mm/s off, most of all where the measured one is near zero.", "At Cu and Al, a coarser mesh of k-points may change the gradient by up to a quarter, or by 0.04 × 10²¹ V/m² where it is small.", "Where the asymmetry is near 1, Vzz's sign and axis say little.", "The remaining notes are on the crystal's structure and ground state.", "The crystal lies 9 meV per atom above another structure of this formula, one from the Materials Project in space group Fm-3m."]}, "run_times": {"this_property": ["r²SCAN single point with electric field gradients (8 atoms, 3,402 k-points): 98 s on 16 vCPUs (Intel Xeon).", "r²SCAN single point with electric field gradients on a coarser k-mesh as a check (8 atoms, 1,694 k-points): 3.4 min on 4 vCPUs (Intel Xeon).", "r²SCAN single point (8 atoms, 768 k-points): 12 s on 16 vCPUs (Intel Xeon).", "Together these used 43 vCPU-minutes."]}}